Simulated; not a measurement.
{"film": "amorphous InGaZnO₄", "defect": "none", "method": "Plane-wave PAW DFT in VASP 6.6.1, with the potentials In_d, Ga_d_GW, Zn, O and H, at 450 eV, in a periodic amorphous cell of about 72 metal atoms, made self-consistent at the one k-point (¼, ¼, ¼). Each run begins with a rough one in PBEsol, which in a charged cell gives a BRMIX warning, as it starts from neutral atoms. Every run is a single point at a structure that r²SCAN relaxed in our DFT code, in a cell that a learned potential had quenched. r²SCAN and LAK are meta-GGAs, and HSE06 is a screened hybrid. A quadrupole coupling, as NMR sees it, is C_Q = eQV_zz/h, where V_zz is the largest principal value in size of the electric field gradient at the nucleus, with the atoms at rest and no spin. η is that tensor's asymmetry, from 0 to 1, and near 1 the sign of C_Q means little. Q is 2.85783 for ²H, −25.58 for ¹⁷O, 772 for ¹¹⁵In, 107 for ⁷¹Ga and 122 for ⁶⁷Zn, in mb (Pyykkö, Mol. Phys. 116, 1328, 2018), the last good to 8%. The cores are frozen, so their polarisation is left out. Semicore r²SCAN frees the s and p shells under the metals' d shells, with their _sv_GW potentials at 520 eV. In, Ga and Zn count as bonded to O within 2.65, 2.35 and 2.5 Å, and to H within 2.45, 2.2 and 2.25, and H to O within 1.3.", "film's_making": "The film is modelled by 8 cubic, periodic and stoichiometric cells of 168 atoms, with no surface and no hydrogen of their own. A learned potential cooled each from a melt, at 10 K/ps from 1,900 to 700 K, at no pressure. r²SCAN relaxed the cells to zero pressure, though a cube keeps a shear stress of about 1 GPa, and aged them: it put a vacancy (neutral, and +2) or a proton at each O, or a hydride beside each metal atom, relaxed, undid that and relaxed again, and kept any form that was over 0.04 eV lower with no O–O or metal–metal bond. A wider search can still find lower ones. A sputtered or ALD film isn't made so, and its structure may differ.", "known_errors": "Against PySCF's r²SCAN with all electrons in 11 small molecules, the gradients at In, Ga and Zn were on average 10 to 12% too small with the usual potentials, and 2 to 4% with semicore ones, which free the next s and p shells. With either they were about 4% too small at O, and 3% too large at H. In four cells of amorphous InGaZnO₄, semicore potentials raised In's by 10%, Ga's by 9% and Zn's by 4%. No value here is corrected for that. In five defects' cells with the usual potentials, a cutoff of 600 eV or four k-points moved an element's in r²SCAN by under 1% on average. No larger cell was tried, and no second code has repeated a film.", "lab_check": "Against seven measured couplings of Zn, Ga and O in crystalline oxides and hydroxides, r²SCAN's median miss was 20%, which misses our bar of 15%, LAK's 20% and HSE06's 18%. r²SCAN's were 20 to 26% too small at three Ga, 43% at the one Zn, and up to 17% too large at three O. With semicore potentials, which we tried afterwards, its median miss was 18%. We found none at In or H, or in a film.", "summary_of": "Quadrupole couplings", "density_g/cm³": 5.84, "cells": 8, "the mean size of ¹¹⁵In's C_Q over a cell's atoms, in MHz": {"values": 8, "mean": {"r²SCAN": 200, "LAK": 198, "HSE06": 211, "semicore r²SCAN": 218}, "standard_deviation": {"r²SCAN": 15, "LAK": 15, "HSE06": 16, "semicore r²SCAN": 16}, "least": {"r²SCAN": 184, "LAK": 183, "HSE06": 194, "semicore r²SCAN": 201}, "most": {"r²SCAN": 228, "LAK": 226, "HSE06": 241, "semicore r²SCAN": 246}}, "the mean size of ¹⁷O's C_Q over a cell's atoms, in MHz": {"values": 8, "mean": {"r²SCAN": 3.62, "LAK": 3.39, "HSE06": 3.77, "semicore r²SCAN": 3.62}, "standard_deviation": {"r²SCAN": 0.18, "LAK": 0.16, "HSE06": 0.19, "semicore r²SCAN": 0.18}, "least": {"r²SCAN": 3.27, "LAK": 3.08, "HSE06": 3.41, "semicore r²SCAN": 3.27}, "most": {"r²SCAN": 3.85, "LAK": 3.61, "HSE06": 4.02, "semicore r²SCAN": 3.86}}, "the mean size of ⁶⁷Zn's C_Q over a cell's atoms, in MHz": {"values": 8, "mean": {"r²SCAN": 22.2, "LAK": 22.6, "HSE06": 22.7, "semicore r²SCAN": 22.9}, "standard_deviation": {"r²SCAN": 1.5, "LAK": 1.5, "HSE06": 1.6, "semicore r²SCAN": 1.6}, "least": {"r²SCAN": 19.5, "LAK": 19.8, "HSE06": 19.9, "semicore r²SCAN": 20.2}, "most": {"r²SCAN": 24.1, "LAK": 24.5, "HSE06": 24.6, "semicore r²SCAN": 25.0}}, "the mean size of ⁷¹Ga's C_Q over a cell's atoms, in MHz": {"values": 8, "mean": {"r²SCAN": 16.1, "LAK": 16.2, "HSE06": 16.8, "semicore r²SCAN": 17.6}, "standard_deviation": {"r²SCAN": 1.1, "LAK": 1.1, "HSE06": 1.2, "semicore r²SCAN": 1.2}, "least": {"r²SCAN": 14.4, "LAK": 14.4, "HSE06": 15.0, "semicore r²SCAN": 15.7}, "most": {"r²SCAN": 17.9, "LAK": 18.0, "HSE06": 18.6, "semicore r²SCAN": 19.5}}}